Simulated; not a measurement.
{"fragment": "SiH2I2", "formula": "SiH2I2", "covered_by": "Si*, 18 in the cell, or 15.6 a nm²", "face": "NiSi₂(111)", "about": "Part of a network of reactions for the thermal atomic layer deposition of NiSi2 on itself. The slab was cut from the crystal at rev-vdW-DF2's lattice (a = 5.437 Å), and is 10.9 Å thick, with its lowest 50% of atoms held and Si outermost. In rev-vdW-DF2 it had the lowest surface energy of 18 endings of 9 low-index faces that aren't polar, each in its smallest cell, at chemical potentials midway between those of the film's equilibria with its two neighbouring solids. In rev-vdW-DF2's tests of this slab with Cl, CO and an adatom, a finer k-mesh than the energies' moved an energy of adsorption by up to 0.02 eV (2.5%), a wider cell (where the site was the same) by 0.009 eV (1.1%), and more held layers by 0.01 eV (1.2%), where the percentages are of those energies' mean size.", "method": "Plane-wave PAW DFT in our DFT code. rev-vdW-DF2 made the structures and vibrations, from starts that learned potentials proposed, and r²SCAN+rVV10, optB88-vdW and RPBE are single points on those structures. optB88-vdW is close kin to rev-vdW-DF2, so their agreement shows little. RPBE has no dispersion, so it binds large fragments too weakly, to the slab and to each other. A star marks what is adsorbed. Energies are electronic, with no zero-point energy unless they say so. PET-MAD ran with D3 dispersion. The slab is Ni36Si72, with its lowest 54 atoms held, in a cell of 1.15 nm² by 32.5 Å, with a dipole correction. Its k-mesh is 2×2 shifted for structures and 3×3 shifted for energies, which are extrapolated from a Gaussian smearing of 0.2 eV. Each energy had a search for lower electronic states. rev-vdW-DF2's also tested for a magnet, and the other methods have spin only where it found one. In a bond or a structure the slab's atoms are marked (s) and the layer's (l), and z is from the slab's highest atom under the layer alone. Atoms count as bonded within 1.22 times the sum of their covalent radii plus 0.1 Å, and hollows of different stacking aren't told apart. Wavenumbers are with the slab held still, so by the reduced mass the stretch of a bond to one of its atoms is too low, by up to about half where that atom is much the lighter. The layer is held still too, so the stretch of a heavy atom's bond to one of its light atoms can be several times too low. The layer serves as the surface. Its atoms stay near their places in the lowest arrangement found in which all touch the slab, and none of the slab's moves by over about 1.8 Å. Each energy is taken against that layer alone. Whatever the equation names is added to the whole layer. Whether such a layer would form, or last at a process's temperature, isn't tested here.", "the_layer_alone_in_rev-vdW-DF2": {"copies_by_their_bonds": {"Si to 1 Ni and 3 Si": 9, "Si to 1 Si": 9}, "contacts_of_bonding_length_between_copies": {"Si–Si": 27}}, "known_errors": ["Against 9 binding energies of H, O and small molecules on Ru, Rh and Ir, derived from measurements, the mean absolute error was 0.33 eV (29% of the mean size) in rev-vdW-DF2, 0.49 (43%) in r²SCAN+rVV10, 0.33 (29%) in optB88-vdW and 0.29 (25%) in RPBE. In rev-vdW-DF2, all of them were too strong. RPBE's error is mostly that of NH₃ and two alkanes, which it binds too weakly or not at all. In rev-vdW-DF2, 7 differences between them of over 0.2 eV (0.61 on average) were 25% off, and 100% had the right sign. So rev-vdW-DF2 missed our pass mark (0.2 eV and 25%, with differences under 50% off and 85% right in sign). Trends between faces are barely tested. No measured case had a halogen, a precursor or a large ligand, or was on Mo or a compound.", "That check is of clean faces. Among spectators only two values were checked, water's binding among O on Ru and CO's barrier to burning among O on Rh (with 0.44 of a layer, against the measured 0.5), and the mean absolute error was 0.18 eV (20% of the mean size) in rev-vdW-DF2, 0.33 (37%) in r²SCAN+rVV10, 0.18 (21%) in optB88-vdW and 0.27 (30%) in RPBE. These are too few for a pass.", "A lower arrangement may exist. A fragment that is no step's reactant has seldom had such a start.", "Of 161 random states and tops on covered faces, a search twice as long from another seed found one lower by over 0.1 eV for 29 (18%), by 1.12 eV at most, and only a higher one for 25. It found one for 1 of the 2 that had none.", "In 14 random cases with no spin in the narrower cells, VASP's r²SCAN+rVV10 gave the saddles' heights over their two ends within 0.008 eV of this program's on average (1.0% of their mean size), and 0.04 eV at worst."], "search": "The learned potential PET-MAD relaxed 112 starts, and then 64 changes to the lowest. The starts brought the free molecule down onto the layer, so a lower form may lie behind a barrier. Another learned potential relaxed the lowest again, with more starts. DFT relaxed 5 of the proposed structures.", "reaction": "SiH2I2(g) → SiH2I2*", "its_energy_eV": {"covered": {"rev-vdW-DF2": -0.49, "r²SCAN+rVV10": -0.5, "optB88-vdW": -0.58, "RPBE": 0.28, "range": "0.86 eV, 186% of their mean size (0.09 eV without RPBE)", "signs": "differ, but only by RPBE's"}, "clean": {"rev-vdW-DF2": -0.54, "r²SCAN+rVV10": -0.54, "optB88-vdW": -0.65, "RPBE": 0.25}}, "rise_from_the_clean_face_eV": {"rev-vdW-DF2": 0.05, "r²SCAN+rVV10": 0.04, "optB88-vdW": 0.06, "RPBE": 0.03, "range": "0.03 eV, of values near zero (0.02 eV without RPBE)", "signs": "too near zero to tell"}, "in_rev-vdW-DF2": {"bonded": "no bond to the slab", "bonded_on_the_clean_face": "no bond to the slab", "bonds_to_the_slab_Å": "none, and the nearest contact is 3.29 Å", "own_bonds_Å": {"I1–Si2": 2.46, "Si2–H3": 1.49, "Si2–H4": 1.49, "Si2–I5": 2.46}, "bader_charge_e": -0.0, "bader_charges_e": {"I1": -0.5, "Si2": 2.25, "H3": -0.63, "H4": -0.62, "I5": -0.5}, "work_function_eV": {"the_layer_alone": 4.77, "with_it": 4.47}, "wavenumbers_cm-1": "13 13 20 27 27 56 81 306 365 466 626 736 878 2144 2186", "structure_Å": "I1 0.00 0.00 5.86; Si2 -2.04 1.32 6.25; H3 -2.04 2.46 5.29; H4 -2.05 1.77 7.67; I5 -4.06 -0.02 5.84"}, "run_times": ["a search for a fragment's layers with the learned potential PET-MAD (129 atoms): 3,088 s on 16 vCPUs (AMD EPYC).", "anneals by molecular dynamics, and relaxations with a learned potential, and not DFT (126 atoms): 99 s on one shared H100.", "relaxations with a learned potential, and not DFT, 2 runs (126 to 131 atoms): 1 to 7 s each on one shared H100.", "rev-vdW-DF2 relaxation of a slab in our DFT code, 6 runs (126 to 131 atoms): 89 to 580 s each on 16 vCPUs (AMD EPYC, Intel Xeon).", "rev-vdW-DF2 single point on a slab in our DFT code, with a search for lower electronic states, 4 runs (126 to 131 atoms): 61 to 525 s each on 16 vCPUs (AMD EPYC, Intel Xeon).", "a search for a fragment's poses with the learned potential PET-MAD (131 atoms): 773 s on 16 vCPUs (AMD EPYC).", "r²SCAN+rVV10 single point on a slab in our DFT code, with a search for lower electronic states, 2 runs (126 to 131 atoms): 243 to 257 s each on 16 vCPUs (AMD EPYC).", "optB88-vdW single point on a slab in our DFT code, with a search for lower electronic states, 2 runs (126 to 131 atoms): 125 to 178 s each on 16 vCPUs (Intel Xeon).", "RPBE single point on a slab in our DFT code, with a search for lower electronic states, 2 runs (126 to 131 atoms): 45 to 146 s each on 16 vCPUs (AMD EPYC, Intel Xeon).", "rev-vdW-DF2 force constants of an adsorbate by finite differences in our DFT code (131 atoms): 543 s on 16 vCPUs (AMD EPYC)."]}